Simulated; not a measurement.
{"formula": "Y2AuGa", "space_group": "P2_1/m", "property": "plasma frequency and Fermi velocity", "method": {"name": "r²SCAN", "program": "The DFT code and BoltzTraP2 26.3.1", "known_error": "In our tests on 28 metals, its plasma frequencies missed the measured ones by 13% in the median and were mostly too high, most of all in the magnets Fe and FeSn, at 1.7 and 2.6 times the measured."}, "notes": ["BoltzTraP2 interpolated the bands from 12636 irreducible k-points. The sums over the Fermi surface are at 300 K, without spin–orbit coupling. The plasma frequency is Drude's, unscreened. All electrons are taken to have one mean free path λ, which isn't calculated. Correlations that make electrons heavier are left out."], "structure": {"cell": {"a": 5.887, "b": 4.441, "c": 7.781, "beta": 109.65}, "sites": [["Y", "2e", 0.2159, 0.25, 0.4353], ["Y", "2e", 0.2222, 0.25, 0.9216], ["Au", "2e", 0.6507, 0.25, 0.2906], ["Ga", "2e", 0.6714, 0.25, 0.7918]], "relaxed_in": "r²SCAN", "starting_structure": "a calculated one from the Alexandria database"}, "values": {"plasma_frequency_eV": 2.33, "rms_fermi_velocity_1e5_m_per_s": 3.57, "resistivity_times_mean_free_path_1e-16_ohm_m2": 36.0, "lowest_plasma_frequency_eV": 1.27, "highest_plasma_frequency_eV": 2.94, "resistivity_times_mean_free_path_along_best_axis_1e-16_ohm_m2": 24.3, "resistivity_times_mean_free_path_along_worst_axis_1e-16_ohm_m2": 85.4}, "ground_state": {"method": "r²SCAN", "program": "dft", "energy_above_hull_meV_per_atom": 31, "magnetic_order": "none"}, "notes_on_the_results": {"notes": ["The plasma frequency is 2.94 eV at 3° from c, 2.46 along b and 1.27 at 3° from the normal to the bc plane, with a root mean square of 2.33. On their own k-mesh, these sums have 0.39 states per eV and atom at the Fermi level.", "The resistivity times λ is 24.3 × 10⁻¹⁶ Ω m² at 3° from c, 32.8 along b and 85.4 at 3° from the normal to the bc plane, with a harmonic mean of 36.0."]}, "run_times": {"this_property": ["r²SCAN single point with band energies, 22 runs (8 atoms, 240 k-points): from 11 s (bands at 124 k-points) to 39 s (bands at 1,580 k-points) on 16 vCPUs, summing to 8.8 min.", "BoltzTraP2, band interpolation and Boltzmann transport, 4 runs (8 atoms): from 4 s (7 bands, 124 irreducible k-points) to 25 s (8 bands, 2,134 irreducible k-points) on 4 vCPUs (AMD EPYC), summing to 38 s.", "BoltzTraP2, band interpolation and Boltzmann transport, 2 runs (8 atoms, 8 bands): 96 s (6,076 irreducible k-points) and 8.1 min (12,636 irreducible k-points) on 32 vCPUs.", "Together these used 7.6 vCPU-hours."]}}